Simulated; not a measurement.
{"fragment": "CH3N(CH2)CH2CHN(C)CH3", "formula": "C6H11N2", "face": "CoAl(110)", "about": "Part of a network of reactions for the thermal atomic layer deposition of CoAl on itself. The slab was cut from the crystal at rev-vdW-DF2's lattice (a = 2.839 Å), and is 6.2 Å thick, with its lowest 50% of atoms held and Al and Co outermost. It's the face that NiAl and RhAl have lowest in rev-vdW-DF2, and its surface energy is 5% above that of CoAl's own lowest, (210), at the middle of the film's range of chemical potentials. In rev-vdW-DF2's tests of this slab with Cl, CO and an adatom, a finer k-mesh than the energies' moved an energy of adsorption by up to 0.02 eV (0.8%), a wider cell (where the site was the same) by 0.006 eV (0.3%), and more held layers by 0.04 eV (1.9%), where the percentages are of those energies' mean size. The clean slab has no moment in rev-vdW-DF2, but r²SCAN+rVV10 has a magnetic state that is 41 meV an atom lower, which isn't used.", "method": "Plane-wave PAW DFT. rev-vdW-DF2 made the structures and vibrations, from starts that learned potentials proposed, and r²SCAN+rVV10, optB88-vdW and RPBE are single points on those structures. optB88-vdW is close kin to rev-vdW-DF2, so their agreement shows little, and RPBE has no dispersion, so it binds large fragments too weakly. A star marks what is adsorbed. Each fragment is alone in its cell on a clean face, where a film that grows is crowded and rough. Energies are electronic, with no zero-point energy unless they say so. The slab is Al32Co32, with its lowest 32 atoms held, in a cell of 0.91 nm² by 25 Å, with a dipole correction. Its k-mesh is 2×2 shifted for structures and 3×3 shifted for energies, which are extrapolated from a Gaussian smearing of 0.2 eV. Each energy had a search for lower electronic states. rev-vdW-DF2's also tested for a magnet, and the other methods have spin only where it found one. Free molecules and solids were relaxed in rev-vdW-DF2 too, in cells and meshes of their own, and each method has one cutoff for them and the slab. Atoms count as bonded within 1.22 times the sum of their covalent radii plus 0.1 Å, and hollows of different stacking aren't told apart. Wavenumbers are with the slab held still, so by the reduced mass the stretch of a bond to one of its atoms is too low, by up to about half where that atom is much the lighter.", "search": "The learned potential PET-MAD relaxed 112 starts, which were made by docking it at random sites. It then tried 96 changes to the lowest. Another learned potential relaxed 144 more starts. DFT relaxed 5 of the proposed structures.", "known_errors": ["Against 9 binding energies of H, O and small molecules on Ru, Rh and Ir, derived from measurements, the mean absolute error was 0.33 eV (29% of the mean size) in rev-vdW-DF2, 0.49 (43%) in r²SCAN+rVV10, 0.33 (29%) in optB88-vdW and 0.29 (25%) in RPBE. In rev-vdW-DF2, all of them were too strong. RPBE's error is mostly that of NH₃ and two alkanes, which it binds too weakly or not at all. In rev-vdW-DF2, 7 differences between them of over 0.2 eV (0.61 on average) were 25% off, and 100% had the right sign. So rev-vdW-DF2 missed our pass mark (0.2 eV and 25%, with differences under 50% off and 85% right in sign). Trends between faces are barely tested. No measured case had a halogen, a precursor or a large ligand, or was on Mo or a compound.", "A random 75 early fragments were searched again, about three times as hard and from another seed. In rev-vdW-DF2 that found a state over 0.1 eV lower (3% of a mean formation energy) in 6 of them, by at most 0.8 eV. The larger ones among them had had about 50 to 65 starts on PET-MAD, where later ones have 112."], "first_starts_that_became_something_else_on_PET-MAD": {"cyclo[CCH(CH2N(CH2)(CH3))N(CH3)]*": 4, "cyclo[CCH2N(CH3)CH2CHN(CH3)]*": 4, "cyclo[CH2CHN(CH3)CN(CH2)(CH3)]*": 1, "CH3N(CH2)CH2CH* + CH3NC*": 1}, "formation_energy_eV": {"reaction": "6 CH4(g) + 2 NH3(g) → CH3N(CH2)CH2CHN(C)CH3* + 9.5 H2(g)", "rev-vdW-DF2": 5.72, "r²SCAN+rVV10": 6.4, "optB88-vdW": 5.76, "RPBE": 8.67, "range": "2.95 eV, 44% of their mean size (0.68 eV without RPBE)", "signs": "agree"}, "in_rev-vdW-DF2": {"bonded": "C to 1 Al and 2 Co; C to 1 Co (×2); N to 1 Al", "bonds_to_the_slab_Å": {"C1–Co(s)": [1.76, 1.95], "C1–Al(s)": [2.36], "C7–Co(s)": [2.08], "N12–Al(s)": [2.08], "C13–Co(s)": [2.03]}, "own_bonds_Å": {"C1–N2": 1.32, "N2–C3": 1.45, "N2–C7": 1.46, "C7–C9": 1.52, "C9–N12": 1.47, "N12–C13": 1.51, "N12–C16": 1.48}, "bader_charge_e": -1.26, "bader_charges_e": {"C1": -0.15, "N2": -1.17, "C3": 0.34, "C7": 0.16, "C9": 0.32, "N12": -1.12, "C13": -0.02, "C16": 0.28}, "work_function_eV": {"clean": 5.0, "with_it": 3.41}, "d_band_centre_of_the_bonded_atoms_when_clean_eV": -0.72, "largest_move_of_a_slab_atom_Å": 0.29, "wavenumbers_cm-1": "58 105 112 130 143 177 202 228 263 280 319 350 360 419 453 499 518 546 558 585 783 851 909 977 1005 1037 1053 1076 1089 1103 1129 1140 1207 1234 1248 1275 1340 1378 1387 1412 1421 1425 1433 1433 1434 1550 2832 2893 2905 2908 2917 2930 2946 2970 2971 3004 3027", "poses_and_their_eV_above_it_on_the_structures_mesh": [["C to 1 Al and 2 Co; C to 1 Co (×2); N to 1 Al", 0.0], ["C to 2 Al and 2 Co; C to 1 Co (×2); N to 1 Al", 0.09], ["C to 1 Al and 2 Co (×2); C to 1 Co; N to 1 Al; H to 1 Co", 0.18], ["C to 2 Al and 2 Co; C to 1 Co (×2); N to 1 Co", 0.38], ["C to 1 Al and 2 Co; C to 1 Co; N to 1 Co; C to 1 Al and 1 Co", 0.48]], "structure_Å": "C1 0.00 0.00 1.18; N2 -0.16 -0.49 2.40; C3 0.41 -0.04 3.65; H4 1.10 0.79 3.44; H5 -0.38 0.31 4.34; H6 0.96 -0.87 4.13; C7 -1.09 -1.57 2.13; H8 -0.64 -2.54 2.43; C9 -2.41 -1.31 2.83; H10 -2.39 -1.69 3.87; H11 -2.59 -0.22 2.86; N12 -3.57 -1.91 2.14; C13 -3.36 -3.38 1.85; H14 -4.24 -3.92 2.24; H15 -2.50 -3.75 2.43; C16 -4.79 -1.66 2.93; H17 -4.92 -0.57 3.06; H18 -5.67 -2.04 2.39; H19 -4.72 -2.15 3.92; Al(s) 1.46 -1.34 -0.09; Co(s) 0.52 1.00 -0.17; Co(s) -1.04 -1.23 0.08; Al(s) -3.58 -1.28 0.16; Co(s) -2.76 -3.68 -0.07"}, "run_times": ["a search for a fragment's poses with the learned potential PET-MAD (83 atoms): 457 s on 16 vCPUs (AMD EPYC).", "relaxations with a learned potential, and not DFT (83 atoms): 24 s on one shared H100.", "rev-vdW-DF2 relaxation of a slab, 6 runs (64 to 83 atoms): 17 to 112 s each on 16 vCPUs (AMD EPYC, Intel Xeon).", "rev-vdW-DF2 single point on a slab, with a search for lower electronic states, 4 runs (64 to 83 atoms): 11 to 872 s each on 16 vCPUs (AMD EPYC, Intel Xeon).", "r²SCAN+rVV10 single point on a slab, with a search for lower electronic states, 2 runs (64 to 83 atoms): 66 to 101 s each on 16 vCPUs (AMD EPYC).", "optB88-vdW single point on a slab, with a search for lower electronic states, 2 runs (64 to 83 atoms): 23 to 45 s each on 16 vCPUs (AMD EPYC).", "RPBE single point on a slab, with a search for lower electronic states, 2 runs (64 to 83 atoms): 18 to 86 s each on 16 vCPUs (AMD EPYC, Intel Xeon).", "rev-vdW-DF2 force constants of an adsorbate by finite differences in the DFT code, 4 runs (83 atoms): 245 to 929 s each on 16 vCPUs (AMD EPYC, Intel Xeon)."]}